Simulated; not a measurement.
{"formula": "HfZnAl", "space_group": "P6_3/mmc", "property": "relaxed structure and formation energy", "method": {"name": "r²SCAN", "program": "dft", "known_error": "On alloys and other crystals with few anions or none in our tests, it missed measured formation enthalpies by 0.05 eV per atom and volumes by 1.5% on average. Its competing phases and elements may have used any of our builds. Put on one zero, their energies agreed within 0.13 meV per atom in nine of ten, but about one magnetic run in fifty ended in another state."}, "notes": ["A learned potential took the relaxation's first steps, and DFT finished it. No distortion of lower symmetry was looked for, except any that an order of spins or orbitals brings, so the crystal may be unstable against one.", "The values with spin–orbit coupling rest on a further run, with no atom moved. All the others leave it out.", "The hull is built from a list of measured and predicted phases of these elements, in the same method. Most of those were relaxed by a learned potential and then loosely by DFT, which in a few left the potential's cell as it was.", "In our tests the cohesive energies of 22 transition metals missed by 0.4 eV per atom on average, and a compound carries its elements' errors in proportion.", "The states at the Fermi level are averaged over about 0.1 eV.", "The formation energy is relative to hcp Hf, hcp Zn and fcc Al."], "values": {"formation_energy_eV_per_atom": -0.412, "energy_above_hull_meV_per_atom": 23, "cohesive_energy_eV_per_atom": 4.22, "band_gap_eV": 0.0, "states_at_fermi_level_per_eV_per_atom": 0.32, "unenhanced_sommerfeld_coefficient_mJ_per_K2_per_mol_of_atoms": 0.75, "density_g_per_cm3": 8.88, "volume_Å3_per_atom": 16.89, "magnetic_order": "none", "formation_energy_with_spin_orbit_eV_per_atom": -0.412, "band_gap_with_spin_orbit_eV": 0.0, "states_at_fermi_level_with_spin_orbit_per_eV_per_atom": 0.32, "dimensions_of_bonding": 3, "is_polar": false, "nearest_neighbours_Å": {"Zn–Al": 2.49, "Hf–Zn": 2.95}, "neighbours": {"Hf": "6 Zn at 2.95 Å, 6 Al at 2.95 Å and 2 Hf at 3.14 Å", "Zn": "5 Al (3 at 2.49 and 2 at 3.14 Å) and 6 Hf at 2.95 Å", "Al": "5 Zn (3 at 2.49 and 2 at 3.14 Å) and 6 Hf at 2.95 Å"}, "lowest_mixture_of_other_formulas": [{"formula": "Hf2ZnAl3", "space_group": "R-3m", "share_of_atoms": 0.667, "formation_energy_eV_per_atom": -0.5, "structure_is_from": "the Materials Project"}, {"formula": "HfZn2", "space_group": "Fd-3m", "share_of_atoms": 0.333, "formation_energy_eV_per_atom": -0.288, "structure_is_from": "the Materials Project"}], "energy_above_that_mixture_meV_per_atom": 17}, "structure": {"cell": {"a": 4.319, "c": 6.273}, "sites": [["Hf", "2a", 0, 0, 0], ["Zn", "2c", "1/3", "2/3", 0.25], ["Al", "2d", "1/3", "2/3", 0.75]], "relaxed_in": "r²SCAN", "before_relaxation": {"source": "a calculated one from the Alexandria database", "space_group": "P6_3/mmc", "cell": {"a": 4.335, "c": 6.358}, "sites": [["Hf", "2a", 0, 0, 0], ["Zn", "2c", "1/3", "2/3", 0.25], ["Al", "2d", "1/3", "2/3", 0.75]]}}, "notes_on_the_results": {"notes": ["The crystal lies 23 meV per atom above another structure of this formula, one from the Materials Project in space group Imma. That structure has a formation energy of −0.435 eV per atom and 16.5 Å³ per atom, and is listed with 6 atoms in its primitive cell. On its own mesh of k-points, that structure's gap is zero in r²SCAN.", "No lower state came from starting with parallel spins."]}, "run_times": {"relaxation_and_ground_state": ["The learned potential PET-MAD, first guess at the structure, which DFT may not use (6 atoms): 10 s on 4 vCPUs (AMD EPYC).", "r²SCAN single point, 5 runs (6 atoms): from 4 s (384 k-points, light settings) to 10 s (384 k-points, spin-polarised, light settings) on 4 vCPUs (AMD EPYC), summing to 39 s.", "r²SCAN relaxation (6 atoms, 486 k-points, 5 steps): 9 s on 4 vCPUs (AMD EPYC).", "r²SCAN relaxation (6 atoms, 1,152 k-points, 4 steps): 8 s on 16 vCPUs (AMD EPYC).", "r²SCAN single point with band energies (6 atoms, 567 k-points, bands at 182 k-points): 8 s on 4 vCPUs (AMD EPYC).", "r²SCAN single point with density of states (6 atoms, 245 k-points, 1,960-point k-mesh for the density of states): 8 s on 4 vCPUs (AMD EPYC).", "r²SCAN+SOC single point with density of states (6 atoms, 245 k-points, 1,960-point k-mesh for the density of states): 10 s on 16 vCPUs (AMD EPYC).", "Together these used 9.7 vCPU-minutes."]}}